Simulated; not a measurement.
{"formula": "BaLu2O4", "space_group": "Pnma", "property": "pair of antisites", "of": {"defect": "Ba and Lu on each other's sites", "charge": 0}, "method": {"name": "r²SCAN supercell, relaxed in a fixed cell", "program": "dft", "known_error": "It wasn't checked against measurement; in our tests larger cells changed it by up to 0.52 eV, and may change it by more where the two atoms aren't neighbours or leave their sites."}, "notes": ["Two nearby atoms of unlike elements, from among Ba and Lu, were exchanged in a supercell of 84 atoms that repeats every 10.1 Å, and all atoms were relaxed in the fixed cell.", "Only the neutral defect was calculated, though in a crystal with a gap a charged one may cost less.", "An element's sites are numbered in the order in which the structure lists them.", "The remaining notes are on the crystal's structure and ground state.", "The gap in r²SCAN is typically 20 to 30% too narrow, by our tests."], "caution": "The crystal's structure or ground state is in some doubt; see the notes after the results.", "structure": {"cell": {"a": 10.299, "b": 3.379, "c": 11.93}, "sites": [["Ba", "4c", 0.2463, 0.25, 0.1499], ["Lu", "4c", 0.0724, 0.25, 0.3897], ["Lu", "4c", 0.0782, 0.25, 0.8921], ["O", "4c", 0.07, 0.25, 0.5738], ["O", "4c", 0.2908, 0.25, 0.8461], ["O", "4c", 0.3866, 0.25, 0.5179], ["O", "4c", 0.4804, 0.25, 0.2825]], "relaxed_in": "r²SCAN", "starting_structure": "a calculated one from the Materials Project"}, "values": {"energy_to_exchange_two_nearby_atoms_eV": 2.59}, "ground_state": {"method": "r²SCAN", "program": "dft", "energy_above_hull_meV_per_atom": 0, "magnetic_order": "none"}, "notes_on_the_results": {"notes": ["The cheapest pair is Ba–Lu2 (3.78 Å), whose exchange takes 2.59 eV.", "The mean distance to the atoms that were nearest to each site goes from 2.79 to 2.74 Å with Lu on Ba's site (8 O, which end at 2.15 to 3.72 Å) and from 2.25 to 2.59 Å with Ba on Lu2's site (6 O, which end at 2.49 to 2.69 Å). Those atoms are each site's nearest before the swap, and needn't be so afterwards. The distances that shorten by 0.4 Å or more, to under 3.6 Å, are 2 Lu–O from 2.68 to 2.17 Å, 1 Lu–O from 2.85 to 2.18 Å, 2 Lu–Lu from 4.00 to 3.57 Å, 1 Ba–O from 3.80 to 3.40 Å, 1 Lu–O from 3.65 to 3.09 Å, 1 O–O from 3.22 to 2.76 Å and 1 more, which may include new bonds. In all, 1 Lu and 1 O move by 0.7 to 0.9 Å.", "The crystal's gap in r²SCAN is 3.54 eV, and the swap leaves no level deep in it, and no free electrons or holes.", "A learned potential (PET-OMat) gave DFT its first guesses, and found no other low minimum by pushing the atoms around this pair, leaving aside any in which it goes back. Also relaxed: Ba–Lu1 (3.38 Å), 0.21 eV higher; Ba–Lu1 (3.39 Å), 0.30 eV higher; Ba–Lu2 (3.80 Å), 0.62 eV higher; Ba–Lu2 (3.53 Å), 0.79 eV higher.", "The remaining notes are on the crystal's structure and ground state.", "Learned potentials relaxed some other structures of this formula and put them higher, and DFT didn't calculate them, so one may still be lower."]}, "run_times": {"this_property": ["The learned potential PET-OMat, relaxations of a supercell with an antisite pair (84 atoms, 5 defect positions): 68 s on 16 vCPUs (Intel Xeon).", "r²SCAN relaxation in a fixed cell, 6 runs (84 atoms, 4 k-points): from 36 s (5 steps) to 51 s (8 steps) on 16 vCPUs (AMD EPYC), summing to 4.2 min.", "r²SCAN single point, 12 runs: from 15 s (28 atoms, 81 k-points) to 2.4 min (84 atoms, 3×3×3 k-mesh) on 16 vCPUs (AMD EPYC), summing to 11 min.", "r²SCAN single point (28 atoms, 12 k-points): 20 s on 4 vCPUs (AMD EPYC).", "Together these used 4.5 vCPU-hours.", "Its runs, timed or not, include those on the perfect crystal."]}}